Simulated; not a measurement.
{"formula": "Ag2Ga2GeO6", "space_group": "C2/m", "property": "lattice thermal conductivity", "of": {"temperature_K": 300}, "method": {"name": "the phonons' Boltzmann equation with three-phonon, four-phonon and isotope scattering, and wave-like tunnelling between branches, on forces from r²SCAN", "program": "The DFT code, phono3py 4.13 and FourPhonon 1.3, with our own scripts for the force constants", "known_error": "In our test of r²SCAN near 300 K on 44 crystals that are bonded in three dimensions, it lay typically 13% above single crystals' measured values and 50% above polycrystals', and one in ten was off by a factor of 2."}, "notes": ["The conductivity is a mean over directions, for the perfect lattice as it is at 0 K, whether or not that survives to this temperature.", "The force constants were fitted to the forces in 128 randomly displaced supercells, with Born charges found by perturbation theory with r²SCAN.", "The strongest bonds set the cubic forces' share, which says little of a loosely held atom.", "The carriers' medians are weighted by the heat that each mode carries, and that of the free path needn't be the product of the other two. These medians follow whichever modes still carry the heat, so more scattering can raise them.", "Branches are counted from the lowest at each wavevector.", "The phonons' mesh has 990 wavevectors, and a listed mode's share of the heat is that of all its equivalent wavevectors together. The modes nearest Γ also stand for the longer waves that the mesh misses, so their shares, and those of the lowest frequencies, depend on the mesh.", "Tunnelling between branches is in the conductivity, and is left out of the shares of the heat and of the medians.", "The crystal is taken as perfectly ordered, and any mixing of its elements on one kind of site, as in a solid solution, would usually lower the conductivity, and greatly if their masses differ widely.", "An element's sites are numbered in the order in which the structure lists them.", "Wavevectors q are in the reciprocal axes of the conventional cell.", "The remaining notes are on the crystal's structure and ground state.", "r²SCAN puts Cu's and Ag's filled d levels too high, so such a compound's gap is typically 0.8 to 1.5 eV too narrow, and can close."], "values": {"conductivity_W_per_m_K": 17, "conductivity_by_axis_W_per_m_K": {"a": 15, "b": 14, "c": 22}, "principal_conductivities_W_per_m_K": [14, 14, 23], "isotopically_pure_conductivity_W_per_m_K": 17, "conductivity_in_100_nm_grains_W_per_m_K": 9.8, "conductivity_by_axis_within_one_100_nm_grain_W_per_m_K": {"a": 9.8, "b": 9.6, "c": 9.7}, "frequency_below_which_heat_is_carried_in_100_nm_grains_cm-1": {"50%": 114, "90%": 248}, "percent_of_heat_by_the_lowest_three_branches_in_100_nm_grains": 35, "lattice_thermal_diffusivity_mm2_per_s": 6.8, "isochoric_heat_capacity_MJ_per_m3_K": 2.5, "heat_carriers": {"median_free_path_nm": 65, "median_speed_km_per_s": 3.9, "median_lifetime_ps": 19, "percent_of_heat_capacity_that_carries_half_the_heat": 1.3}, "frequency_below_which_heat_is_carried_cm-1": {"50%": 66, "90%": 205}, "percent_of_heat_by_frequency_cm-1": {"0 to 50": 41, "50 to 100": 25, "100 to 150": 15, "150 to 200": 9, "200 to 250": 5, "250 to 300": 3, "over 300": 3}, "percent_of_heat_by_branch": {"1": 27, "2": 14, "3": 15, "4": 6, "5": 5, "6": 6, "7 to 33": 26}, "modes_that_carry_the_most_heat": [{"branch": 1, "at": "q = (1/11, 0, 0)", "equivalent_wavevectors": 2, "frequency_cm-1": 12, "speed_km_per_s": 5.7, "lifetime_ps": 280, "percent_of_heat": 5.3}, {"branch": 1, "at": "q = (1/11, 1/5, 0)", "equivalent_wavevectors": 4, "frequency_cm-1": 16, "speed_km_per_s": 4.3, "lifetime_ps": 170, "percent_of_heat": 3.8}, {"branch": 3, "at": "q = (0, 0, 1/9)", "equivalent_wavevectors": 2, "frequency_cm-1": 40, "speed_km_per_s": 6.7, "lifetime_ps": 75, "percent_of_heat": 1.9}, {"branch": 1, "at": "q = (1/11, 1/5, −1/9)", "equivalent_wavevectors": 4, "frequency_cm-1": 31, "speed_km_per_s": 4.7, "lifetime_ps": 68, "percent_of_heat": 1.7}, {"branch": 2, "at": "q = (1/11, 0, −1/9)", "equivalent_wavevectors": 2, "frequency_cm-1": 30, "speed_km_per_s": 5.6, "lifetime_ps": 91, "percent_of_heat": 1.7}, {"branch": 1, "at": "q = (2/11, 1/5, −1/9)", "equivalent_wavevectors": 4, "frequency_cm-1": 28, "speed_km_per_s": 4.5, "lifetime_ps": 81, "percent_of_heat": 1.5}, {"branch": 1, "at": "q = (2/11, 0, −1/9)", "equivalent_wavevectors": 2, "frequency_cm-1": 25, "speed_km_per_s": 5.1, "lifetime_ps": 110, "percent_of_heat": 1.4}, {"branch": 1, "at": "q = (2/11, 1/5, 0)", "equivalent_wavevectors": 4, "frequency_cm-1": 27, "speed_km_per_s": 4.5, "lifetime_ps": 72, "percent_of_heat": 1.3}], "heat_capacity_weighted_anharmonic_linewidth_percent_of_frequency": 1.7, "cubic_forces_at_classical_thermal_displacements_percent_of_harmonic": 14, "four_phonon_percent_of_heat_carrying_phonons_scattering": 13, "tunnelling_percent_of_conductivity": 3}, "structure": {"cell": {"a": 5.076, "b": 8.806, "c": 6.344, "beta": 101.43}, "sites": [["Ag", "4g", 0, 0.1659, 0], ["Ga", "4h", 0, 0.3377, 0.5], ["Ge", "2c", 0, 0, 0.5], ["O", "4i", 0.3538, 0, 0.6552], ["O", "8j", 0.1175, 0.1634, 0.3379]], "relaxed_in": "r²SCAN", "starting_structure": "a calculated one from the Alexandria database"}, "ground_state": {"method": "r²SCAN", "program": "dft", "energy_above_hull_meV_per_atom": 53, "magnetic_order": "none"}, "notes_on_the_results": {"notes": ["The direction of the lowest principal value lies along b.", "The conductivity would be 22% higher without four-phonon scattering, and 1% lower in the relaxation-time approximation.", "Our own correction for the longest sound waves, which phono3py's mesh samples poorly, gives 9% of the conductivity.", "The grains' walls are taken to scatter every phonon. The conductivity in grains includes 0.44 W/(m K) of tunnelling, which was calculated again with the walls' scattering added to the modes' widths. The values by axis within one grain include tunnelling.", "By the fitted force constants, the lowest optical mode at Γ is 65 cm⁻¹, moving the atoms mostly along a, with 58% of its kinetic energy on Ag, 21% on Ga and 11% on O; and the lowest mode of the waves that double the cell, at q = (0, 0, 1/2), is 21 cm⁻¹, moving the atoms mostly along a, with 46% of its kinetic energy on Ga, 30% on O (19% on O2 and 11% on O1) and 24% on Ge. Under 40 cm⁻¹ the fit can be off by tens of cm⁻¹, and can hide a weak instability. A mode can be low because its atoms are heavy, so these shares needn't show which atom is held most loosely.", "A separate calculation of its harmonic spectrum, by frozen waves, found no imaginary mode at its own wavevectors."]}, "run_times": {"this_property": ["Drawing of randomly displaced supercells: 3 s on 4 vCPUs (AMD EPYC).", "r²SCAN single point, 110 runs: from 8 s (44 atoms, 12 k-points) to 23 s (55 atoms, 3×3×3 k-mesh) on 16 vCPUs, summing to 22 min.", "r²SCAN single point, 22 runs: from 16 s (33 atoms, 12 k-points) to 25 s (33 atoms, 16 k-points) on 4 vCPUs (AMD EPYC), summing to 7.1 min.", "r²SCAN DFPT permittivity and Born charges with their ground state (11 atoms, 180 k-points, further k-points of its own for the field's response): 52 s on 16 vCPUs (AMD EPYC).", "phono3py and FourPhonon, phonon Boltzmann transport with three-phonon scattering and randomly sampled four-phonon processes, after a fit of force constants to given forces (11 atoms, 990 three-phonon q-points): 8.2 min on 16 vCPUs (AMD EPYC).", "Together these used 8.6 vCPU-hours."]}}